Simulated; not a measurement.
{"formula": "YSe", "space_group": "Fm-3m", "property": "relaxed structure and formation energy", "method": {"name": "r²SCAN", "program": "dft", "known_error": "On compounds other than oxides and halides in our tests, it missed measured formation enthalpies by 0.06 eV per atom and volumes by 1.6% on average. Its competing phases and elements may have used one too. Put on one zero, their energies agreed within 0.13 meV per atom in nine of ten, but about one magnetic run in fifty ended in another state."}, "notes": ["A learned potential took the relaxation's first steps, and DFT finished it. No distortion of lower symmetry was looked for, except any that an order of spins or orbitals brings, so the crystal may be unstable against one.", "The hull is built from a list of measured and predicted phases of these elements, in the same method. Most of those were relaxed by a learned potential and then loosely by DFT, which in a few left the potential's cell as it was.", "In our tests the cohesive energies of 22 transition metals missed by 0.4 eV per atom on average, and a compound carries its elements' errors in proportion.", "The states at the Fermi level are averaged over about 0.1 eV.", "The formation energy is relative to hcp Y (ferromagnetic in r²SCAN, unlike the real metal; the moments lower that metal by about 40 meV per Y atom) and trigonal Se."], "values": {"formation_energy_eV_per_atom": -2.008, "energy_above_hull_meV_per_atom": 0, "cohesive_energy_eV_per_atom": 5.33, "band_gap_eV": 0.0, "states_at_fermi_level_per_eV_per_atom": 0.5, "unenhanced_sommerfeld_coefficient_mJ_per_K2_per_mol_of_atoms": 1.17, "density_g_per_cm3": 5.84, "volume_Å3_per_atom": 23.88, "magnetic_order": "none", "dimensions_of_bonding": 3, "is_polar": false, "nearest_neighbours_Å": {"Y–Se": 2.88}, "neighbours": {"Y": "6 Se at 2.88 Å [YSe₆ octahedron]", "Se": "6 Y at 2.88 Å"}, "lowest_mixture_of_other_formulas": [{"formula": "Y5Se6", "space_group": "C2/m", "share_of_atoms": 0.5, "formation_energy_eV_per_atom": -2.145, "structure_is_from": "Alexandria"}, {"formula": "Y6Se5", "space_group": "C2/m", "share_of_atoms": 0.5, "formation_energy_eV_per_atom": -1.817, "structure_is_from": "Alexandria"}], "energy_above_that_mixture_meV_per_atom": -27}, "measured": ["Measured at an unlisted temperature: a = 5.703 Å (Physica Status Solidi, Sectio A: Applied Research 99, K131, 1987; COD 1538958). The relaxed volume is 3.0% larger.", "The measured bulk modulus is 82 GPa, by x-ray diffraction under pressure, on a powder (Vaitheeswaran et al., Physical Review B, 2011).", "The measured melting point is 2380 K, by thermal analysis (from a paper on the web site osti.gov).", "Measured: band gap 0 eV (a metal, no gap).", "Measured: volume 23.19 Å³/atom (diffraction).", "Measured: volume 23.76 Å³/atom (diffraction)."], "structure": {"cell": {"a": 5.76}, "sites": [["Y", "4a", 0, 0, 0], ["Se", "4b", 0.5, 0.5, 0.5]], "relaxed_in": "r²SCAN", "before_relaxation": {"source": "a measured one from the Crystallography Open Database", "space_group": "Fm-3m", "cell": {"a": 5.703}, "sites": [["Y", "4a", 0, 0, 0], ["Se", "4b", 0.5, 0.5, 0.5]]}}, "notes_on_the_results": {"notes": ["Through its 6 Se, Y shares edges with 12 Y, and corners with 6 Y (Y–Se–Y 180°).", "Another structure of this formula, one from OQMD in space group P6_3/mmc, lies 3 meV per atom below the crystal, which counts as a tie, and has nearly the same volume.", "The relaxed crystal is itself among the listed phases, one from the Materials Project, and the Materials Project or the COD lists a sample in its space group.", "No lower state came from starting with parallel spins."]}, "run_times": {"relaxation_and_ground_state": ["r²SCAN single point, 4 runs (2 atoms): from 4 s (6×6×6 k-mesh, spin-polarised) to 5 s (11×11×11 k-mesh, spin-polarised, light settings) on 4 vCPUs (AMD EPYC), summing to 19 s.", "r²SCAN relaxation, 2 runs (2 atoms, 4 steps): 7 s (12×12×12 k-mesh) and 10 s (16×16×16 k-mesh) on 4 vCPUs (AMD EPYC).", "r²SCAN single point with band energies (2 atoms, 1,024 k-points, bands at 145 k-points): 6 s on 4 vCPUs (AMD EPYC).", "Together these used 2.8 vCPU-minutes."]}}